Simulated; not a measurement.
{"formula": "Zr2Pd3Zn2", "space_group": "C2/m", "property": "optical response and colour of a metal", "method": {"name": "r²SCAN", "program": "dft", "known_error": "In our tests on 21 metals, its reflectance near 633 nm missed the measured one by 4 percentage points in the median, but by 19 to 28 in copper, TiN and AuAl₂, and in an earlier test by 38 in VN."}, "notes": ["The spectrum is that of independent particles, without local fields or spin–orbit coupling. The free electrons' damping isn't calculated, but taken as 0.1 eV. The transitions between bands are smeared by 0.1 eV, and their lifetimes, which would smooth peaks and dips, are left out.", "A reflectance is a flat surface's at normal incidence, and the colour is that of its mirror reflection in daylight. They and ε are means over polarisations. The film is free-standing and has that mean ε, and the sunlight is AM1.5G. The sphere is far smaller than the wavelength, and a value for a range is a mean over photon energy.", "The lowest plasmon is taken as the first energy at which ε₁ rises through zero with an ε₂ under 2, or under 5 if that zero is sharp. The strongest peak of energy loss can lie far higher. Over 8 eV ε₁ often grazes zero, so the plasmon can be many eV wide, and another zero could have counted. Its energy hasn't been tested against measurement."], "structure": {"cell": {"a": 8.992, "b": 4.268, "c": 6.413, "beta": 104.63}, "sites": [["Zr", "4i", 0.372, 0, 0.2078], ["Pd", "2a", 0, 0, 0], ["Pd", "4i", 0.3189, 0, 0.7704], ["Zn", "4i", 0.111, 0, 0.4181]], "relaxed_in": "r²SCAN", "starting_structure": "a calculated one from the Alexandria database"}, "values": {"unscreened_plasma_energy_of_free_electrons_eV": 3.61, "least_unscreened_plasma_energy_over_polarisations_eV": 3.27, "polarisation_of_plasmon_and_onset": "in the direction in which the crystal conducts best", "lowest_plasmon_eV": 12.4, "interband_onset_eV": null, "reflectance_percent": {"450 nm": 48, "550 nm": 49, "633 nm": 51, "650 nm": 52}, "permittivity_at_633_nm": {"ε1": -0.57, "ε2": 15}, "interband_ε2": {"0.5 eV": 79, "0.75 eV": 56, "1 eV": 43, "1.25 eV": 33, "1.5 eV": 23, "2 eV": 15, "3 eV": 14, "5 eV": 9.5}, "plasmonic_quality_−ε1/ε2_at_633_nm": 0.04, "colour_CIELAB": {"L*": 75, "a*": 2, "b*": 2, "C*": 3}, "sunlight_absorbed_by_an_opaque_piece_percent": 41, "daylight_through_a_10_nm_film_percent": 29, "width_of_hyperbolic_range_eV": 0.0, "absorption_of_a_small_sphere_in_water_um2_per_um3": {"400 to 700 nm": 17, "700 to 1350 nm": 5.5}, "mean_interband_ε2_from_800_to_2500_nm": 44}, "ground_state": {"method": "r²SCAN", "program": "dft", "energy_above_hull_meV_per_atom": 74, "magnetic_order": "none"}, "notes_on_the_results": {"notes": ["The free electrons' plasma energy is 3.61 eV (3.8 at 12° from c, 3.7 along b and 3.3 at 26° from a). The plasmon is given for light polarised in the direction in which the crystal conducts best. That polarisation's ε₁ first rises through zero at 1.74 eV, but with an ε₂ of 13 that is too damped to count as a plasmon. The lowest zero that is sharp, or has little loss, is the plasmon at 12.40 eV.", "For light polarised in the direction in which the crystal conducts best, the ε₂ of the transitions between bands is already over 1 at 0.3 eV, the lowest energy that is looked at, so no onset is given. A clear window, in which it stays under 1 just above the plasmon, is looked for only where the plasmon lies under 5 eV.", "At 633 nm, by axis, ε is −5.5 + 13i along b, −0.85 + 16i at 49° from a and 4.6 + 16i at 35° from c. Depending on the polarisation, the reflectance runs from 47 to 57%, a contrast of 10 points.", "The absorption of a small sphere of it in water has no strong, clear peak between 0.5 and 5 eV, but rises to 56 μm² per μm³ by 5 eV. The sphere's plasmon needs ε₁ near −3.5 and a small ε₂.", "From 1.74 eV to 3.48 eV, ε₁ is negative for one polarisation and positive for another, and that is the widest of several such stretches. But to count as hyperbolic it has to be larger in size than ε₂ in both, and no such range is 0.05 eV wide. Within that stretch it comes nearest at 2.04 eV, where ε is −3.9 + 12i along b and 5.2 + 17i at 32° from c."]}, "run_times": {"this_property": ["r²SCAN single point with independent-particle optics (7 atoms, 480 k-points, 240-point k-mesh for the optics, 113 bands, k·p interpolation between the k-points): 3.2 min on 4 vCPUs (Intel Xeon)."]}}